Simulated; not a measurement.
{"formula": "Li", "space_group": "P6_3/mmc", "property": "electric field gradients and quadrupole couplings", "method": {"name": "r²SCAN", "program": "dft", "known_error": "In our tests on 74 crystals, 83 quadrupole couplings of various elements lay typically 10% from the measured ones, and within 25% four times in five, though small ones can be far off."}, "notes": ["The gradients are for atoms at rest. Vzz is the tensor's principal value of largest size."], "structure": {"cell": {"a": 3.103, "c": 5.033}, "sites": [["Li", "2c", "1/3", "2/3", 0.25]], "relaxed_in": "r²SCAN", "starting_structure": "a calculated one from the Materials Project"}, "values": {"sites": {"Li": {"Vzz_1e21_V_per_m2": 0.0}}}, "ground_state": {"method": "r²SCAN", "program": "dft", "energy_above_hull_meV_per_atom": 0, "magnetic_order": "none"}, "notes_on_the_results": {"notes": ["At Li, Vzz is under 0.005 in size, and is counted as zero."]}, "run_times": {"this_property": ["r²SCAN single point with electric field gradients, 2 runs (2 atoms): 3 s (10,816 k-points) and 6 s (28,512 k-points) on 4 vCPUs (AMD EPYC)."]}}